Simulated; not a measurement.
{"formula": "Mg2Cd2Te3Se", "space_group": "C2", "property": "dielectric response", "method": {"name": "r²SCAN perturbation theory for the field, and r²SCAN+rVV10 finite displacements for the vibrations, at 0 K", "program": "dft", "known_error": "In our tests against measurements, in r²SCAN, electronic permittivities of main-group and closed-shell compounds were typically 4% too high (65 crystals), and static ones under 20 were 4% off (85, mostly measured at room temperature)."}, "notes": ["The indices and the reflectance, at normal incidence, hold well below the gap and above the vibrations, and the polarisability is by Clausius and Mossotti's relation. A single permittivity is a mean over directions, and the single index and the reflectance follow from the mean electronic permittivity. The principal indices are listed lowest first, and the birefringence is their spread.", "Tensors have x along a and y in the plane of a and b, and a Born tensor is that of the atom at its site's listed position, with a row for each direction of the field. An element's sites are numbered in the structure's order.", "The listed frequencies are harmonic, at Γ and transverse, with each degenerate set given once. Stability away from Γ wasn't calculated.", "The static permittivity is for a cell that keeps its shape, so it leaves out any part from a piezoelectric strain.", "The values leave out spin–orbit coupling.", "The remaining notes are on the crystal's structure and ground state.", "The gap in r²SCAN+rVV10 is typically 20 to 30% too narrow, by our tests.", "With spin–orbit coupling a gap in r²SCAN+rVV10 is usually too narrow, so it needn't be nearer the real one than the gap without."], "values": {"static_permittivity": 8.58, "electronic_permittivity": 5.85, "ionic_permittivity": 2.73, "refractive_index": 2.42, "principal_refractive_indices": [2.417, 2.417, 2.422], "birefringence": 0.005, "reflectance_below_the_gap": 0.172, "electronic_polarisability_Å3_per_formula_unit": 37.9, "static_permittivity_tensor": [[8.62, 0, 0.02], [0, 8.53, 0], [0.02, 0, 8.59]], "electronic_permittivity_tensor": [[5.85, 0, 0.01], [0, 5.84, 0], [0.01, 0, 5.85]], "born_charges_e": [{"site": "Mg", "mean": 1.93, "tensor": [[1.88, -0.08, -0.04], [0.09, 1.96, -0.18], [-0.04, 0.14, 1.94]]}, {"site": "Cd", "mean": 2.16, "tensor": [[2.2, 0.09, 0.01], [-0.07, 2.13, 0.13], [0.05, -0.15, 2.15]]}, {"site": "Te1", "mean": -1.96, "tensor": [[-1.87, 0, 0.12], [0, -2.04, 0], [0.04, 0, -1.97]]}, {"site": "Te2", "mean": -1.97, "tensor": [[-2.04, 0, -0.01], [0.02, -1.93, 0.06], [0, -0.06, -1.94]]}, {"site": "Se", "mean": -2.28, "tensor": [[-2.22, 0, -0.04], [0, -2.3, 0], [-0.05, 0, -2.33]]}], "infrared_active_frequencies_cm-1": [43, 43, 57, 58, 68, 70, 128, 130, 136, 139, 140, 146, 149, 158, 166, 240, 244, 248, 252, 273, 280], "permittivity_that_each_adds": [0.01, 0.0, 0.01, 0.13, 0.04, 0.08, 0.05, 0.01, 0.17, 0.22, 0.13, 0.26, 0.16, 0.02, 0.27, 0.23, 0.04, 0.28, 0.27, 0.26, 0.09], "other_optical_frequencies_cm-1": [], "highest_polar_longitudinal_frequency_cm-1": 294}, "structure": {"cell": {"a": 14.217, "b": 6.359, "c": 6.354, "beta": 116.51}, "sites": [["Mg", "4c", 0.1182, 0, 0.3837], ["Cd", "4c", 0.1219, 0.5252, 0.8632], ["Te", "2a", 0, 0.2572, 0], ["Te", "4c", 0.2498, 0.2652, 0.7406], ["Se", "2b", 0, 0.77, 0.5]], "relaxed_in": "r²SCAN+rVV10", "starting_structure": "a calculated one from the Open Quantum Materials Database"}, "ground_state": {"method": "r²SCAN+rVV10", "program": "dft", "energy_above_hull_meV_per_atom": 42, "magnetic_order": "none"}, "notes_on_the_results": {"notes": ["Of the 2.73 that the ions add to the mean permittivity, 0.28 comes from the vibration at 248 cm⁻¹ (kinetic energy 92% Mg), 0.27 from that at 252 cm⁻¹ (91% Mg) and 0.27 from that at 166 cm⁻¹ (71% Se and 26% Cd). The lowest vibration that adds 0.1 or more is at 58 cm⁻¹ (48% Te, 33% Cd and 11% Mg), and adds 0.13. The polar vibrations' mean frequency, weighted by what each adds and taken over inverse squares, is 137 cm⁻¹. That leaves out those under 58 cm⁻¹, which together add only 0.02.", "The lowest optical vibration's kinetic energy is 52% Cd and 38% Te, and the highest one's 90% Mg."]}, "run_times": {"this_property": ["r²SCAN+rVV10 finite-difference Γ-point phonons with their ground state (8 atoms, 60 k-points): 1.8 min on 16 vCPUs (AMD EPYC).", "r²SCAN DFPT permittivity and Born charges with their ground state (8 atoms, 60 k-points, 7×7×7 k-mesh for the density and further k-points of its own for the field's response): 2.3 min on 16 vCPUs (AMD EPYC).", "Together these used 65 vCPU-minutes."]}}